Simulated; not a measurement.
{"formula": "Ag5Au", "space_group": "Amm2", "property": "relaxed structure and formation energy", "method": {"name": "r²SCAN", "program": "dft", "known_error": "On alloys and other crystals with few anions or none in our tests, it missed measured formation enthalpies by 0.05 eV per atom and volumes by 1.5% on average. Its competing phases and elements may have used any of our builds. Put on one zero, their energies agreed within 0.13 meV per atom in nine of ten, but about one magnetic run in fifty ended in another state."}, "notes": ["A learned potential took the relaxation's first steps, and DFT finished it. No distortion of lower symmetry was looked for, except any that an order of spins or orbitals brings, so the crystal may be unstable against one.", "The values with spin–orbit coupling rest on a further run, with no atom moved. All the others leave it out.", "The hull is built from a list of measured and predicted phases of these elements, in the same method. Most of those were relaxed by a learned potential and then loosely by DFT, which in a few left the potential's cell as it was.", "In our tests the cohesive energies of 22 transition metals missed by 0.4 eV per atom on average, and a compound carries its elements' errors in proportion.", "The states at the Fermi level are averaged over about 0.1 eV.", "A label such as Ag1 counts that element's sites, in the structure's order.", "The formation energy is relative to fcc Ag and fcc Au."], "values": {"formation_energy_eV_per_atom": -0.027, "energy_above_hull_meV_per_atom": 14, "cohesive_energy_eV_per_atom": 2.99, "band_gap_eV": 0.0, "states_at_fermi_level_per_eV_per_atom": 0.28, "unenhanced_sommerfeld_coefficient_mJ_per_K2_per_mol_of_atoms": 0.65, "density_g_per_cm3": 11.74, "volume_Å3_per_atom": 17.36, "magnetic_order": "none", "formation_energy_with_spin_orbit_eV_per_atom": -0.027, "band_gap_with_spin_orbit_eV": 0.0, "states_at_fermi_level_with_spin_orbit_per_eV_per_atom": 0.28, "dimensions_of_bonding": 3, "is_polar": true, "nearest_neighbours_Å": {"Ag–Ag": 2.89, "Au–Au": 2.9}, "neighbours": {"Ag1": "12 Ag (2 at 2.89, 6 at 2.90 and 4 at 2.92 Å) [anticuboctahedron]", "Ag2": "8 Ag (4 at 2.90 and 4 at 2.91 Å) and 4 Au at 2.92 Å [anticuboctahedron]", "Ag3": "10 Ag at 2.89 to 2.92 Å and 2 Au at 2.92 Å [anticuboctahedron]", "Ag4": "10 Ag (2 at 2.89, 4 at 2.90 and 4 at 2.92 Å) and 2 Au at 2.90 Å [anticuboctahedron]", "Ag5": "10 Ag at 2.89 to 2.92 Å and 2 Au at 2.90 Å [anticuboctahedron]", "Au": "2 Au at 2.90 Å and 10 Ag (4 at 2.90 and 6 at 2.92 Å) [anticuboctahedron]"}, "lowest_mixture_of_other_formulas": [{"formula": "Ag8Au", "space_group": "I4/mmm", "share_of_atoms": 0.6, "formation_energy_eV_per_atom": -0.03, "structure_is_from": "Alexandria"}, {"formula": "Ag3Au", "space_group": "Pm-3m", "share_of_atoms": 0.4, "formation_energy_eV_per_atom": -0.059, "structure_is_from": "the Materials Project"}], "energy_above_that_mixture_meV_per_atom": 14}, "structure": {"cell": {"a": 4.773, "b": 2.896, "c": 15.069}, "sites": [["Ag", "2a", 0, 0, 0], ["Ag", "2a", 0, 0, 0.333], ["Ag", "2a", 0, 0, 0.6657], ["Ag", "2b", 0.5, 0, 0.1099], ["Ag", "2b", 0.5, 0, 0.444], ["Au", "2b", 0.5, 0, 0.7769]], "relaxed_in": "r²SCAN", "before_relaxation": {"source": "a calculated one from the Alexandria database", "space_group": "Amm2", "cell": {"a": 4.806, "b": 2.907, "c": 15.411}, "sites": [["Ag", "2a", 0, 0, 0], ["Ag", "2a", 0, 0, 0.3329], ["Ag", "2a", 0, 0, 0.6658], ["Ag", "2b", 0.5, 0, 0.1083], ["Ag", "2b", 0.5, 0, 0.4421], ["Au", "2b", 0.5, 0, 0.7751]]}}, "notes_on_the_results": {"notes": ["Another structure of this formula, one from Alexandria in space group Cmmm, lies 10 meV per atom below the crystal. That structure has a formation energy of −0.037 eV per atom and 17.3 Å³ per atom, and is listed with 6 atoms in its primitive cell. On its own mesh of k-points, that structure's gap is zero in r²SCAN.", "No lower state came from starting with parallel spins."]}, "run_times": {"relaxation_and_ground_state": ["The learned potential PET-MAD, first guess at the structure, which DFT may not use (6 atoms): 12 s on 4 vCPUs (AMD EPYC).", "r²SCAN single point, 5 runs (6 atoms): from 16 s (336 k-points, light settings) to 67 s (972 k-points) on 4 vCPUs (Intel Xeon), summing to 2.7 min.", "r²SCAN relaxation (6 atoms, 360 k-points, 6 steps): 35 s on 4 vCPUs (Intel Xeon).", "r²SCAN relaxation (6 atoms, 972 k-points, 6 steps): 21 s on 16 vCPUs (Intel Xeon).", "r²SCAN single point with band energies (6 atoms, 450 k-points, bands at 373 k-points): 17 s on 16 vCPUs (Intel Xeon).", "r²SCAN single point with density of states (6 atoms, 200 k-points, 1,600-point k-mesh for the density of states): 46 s on 4 vCPUs (Intel Xeon).", "r²SCAN+SOC single point with density of states (6 atoms, 200 k-points, 1,600-point k-mesh for the density of states): 26 s on 16 vCPUs (AMD EPYC).", "Together these used 34 vCPU-minutes."]}}